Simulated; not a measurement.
{"formula": "SnO", "space_group": "P4/nmm", "property": "a dopant's or impurity's charge states, levels and formation energy", "of": {"defect": "Ga on Sn's site"}, "series": ["Guests on Sn's site in SnO (P4/nmm)", "Ga on Sn's site in different crystals"], "results": {"r²SCAN+rVV10": {"method": {"name": "r²SCAN+rVV10 supercell at one k-point, searched from several starting structures in PBEsol, corrected for its size, and set against HSE06's band edges, with the energies of the states that are stable or nearly so from a larger supercell of 100 atoms at four k-points", "program": "VASP 6.6.1 for the supercells and the alignment of the band edges, and our DFT code for the host's permittivities, gap in HSE06 and competing phases, with our own scripts for the search, the relaxations and the size correction", "known_error": "As it's run here, 23 levels of single acceptors were 0.20 eV from measured ones on average, or 48% of their mean depth, and mostly too deep. It gave no value for 1 more, which may be the harder ones. For impurities of all sorts it missed our pass mark in Ge, since it lacked over a fifth of the levels and it often mistook the change from one guest to another: 29 levels were 24% of the gap off on average, and mostly too high. The tests of the method as it's run here weren't blind: the calculation, and our rules for which values count, were refined after results on those cases had been seen, though nothing was fitted to them. With earlier builds and no larger supercell, a blind test missed our pass mark on 15 acceptors, whose depths were 0.20 eV from measured ones on average (75% of the mean depth), and mostly too large. Formation energies were checked only for 8 interstitial 3d metals in Si, and were 0.43 eV (16%) from measured ones on average, and mostly too low.", "formation_energies": "They are VASP's, all raised by 0.04 eV, which is our DFT code's difference from it on single points at a charge of −1, each with its own elements. That is because VASP's PAW files here are lighter."}, "values": {"host_band_gap_in_HSE06_eV": 0.27, "stable_charges": [0, -1], "transition_levels": [{"charges": "0/-1", "rests_on": "a hydrogen-like model with r²SCAN's band mass", "above_valence_band_eV": 0.11, "below_conduction_band_eV": 0.16, "kind": "shallow acceptor"}], "formation_energy_with_fermi_level_at_valence_band_top_eV": {"0": 1.51, "-1": 1.62}, "formation_energy_with_fermi_level_in_mid_gap_eV": 1.49, "growth_for_these_energies": {"favours_the_defect": "most", "chemical_potentials_from_elements_at_0_K_eV": {"Ga": -0.97, "Sn": 0.0}, "in_equilibrium_with": ["the phases into which the crystal would decompose, in its place", "elemental Sn", "solid SnO₂ from the Materials Project", "solid Ga₂O₃ from the Materials Project"]}}, "bader_charges": {"method": "Bader's partition of r²SCAN+rVV10's density in our DFT code, on VASP's structures and spins, in units of e. They are usually much smaller than formal charges.", "by_the_cell's_charge": {"−1": {"guest": 0.79, "atom_that_it_replaces": 1.33, "nearest_neighbours": [{"element": "O", "count": 4, "mean_charge": -1.33, "in_the_perfect_crystal": -1.33}]}}}, "second_code": {"method": "Our DFT code repeated the stable states in r²SCAN+rVV10 as single points on VASP's structures and spins, with its own PAW files and its own energies of the elements. It then searched each for a lower electronic state, with the spin free and the atoms held. The structures, the band edges, any change in a larger supercell and any hydrogen-like estimate are taken from the first calculation, so those aren't checked.", "formation_energy_from_the_elements_in_mid_gap": {"VASP_eV": 0.47, "dft_eV": 0.52, "difference_as_percent": 9.6}, "search_by_charge": {"−1": "It found no state more than 0.05 eV lower."}}}, "HSE06": {"method": {"name": "HSE06 supercell at one k-point, with the atoms relaxed from where r²SCAN+rVV10 left them after a search in PBEsol, and corrected for its size, with r²SCAN+rVV10's changes of energy in a larger supercell of 100 atoms at four k-points", "program": "Our DFT code, after the semilocal runs in VASP 6.6.1, with our own scripts for the search, the relaxations and the size correction", "known_error": "As it's run here, 22 levels of single acceptors were 0.12 eV from measured ones on average, or 29% of their mean depth. It gave no value for 2 more, which may be the harder ones. For impurities of all sorts it missed our pass mark in Ge, since it lacked over a fifth of the levels and it often mistook the change from one guest to another: 30 levels were 24% of the gap off on average, and mostly too high. The tests of the method as it's run here weren't blind: the calculation, and our rules for which values count, were refined after results on those cases had been seen, though nothing was fitted to them."}, "values": {"host_band_gap_eV": 0.33, "stable_charges": [0, -1], "transition_levels": [{"charges": "0/-1", "rests_on": "a hydrogen-like model with r²SCAN's band mass", "above_valence_band_eV": 0.11, "below_conduction_band_eV": 0.22, "kind": "shallow acceptor"}]}}, "DD-RSH-CAM": {"method": {"name": "DD-RSH-CAM supercell at one k-point, with the atoms relaxed from where r²SCAN+rVV10 left them after a search in PBEsol, and corrected for its size, with r²SCAN+rVV10's changes of energy in a larger supercell of 100 atoms at four k-points", "program": "Our DFT code, after the semilocal runs in VASP 6.6.1, with our own scripts for the search, the relaxations and the size correction", "known_error": "As it's run here, 20 levels of single acceptors were 0.53 eV from measured ones on average, or 122% of their mean depth, and mostly too deep. We count that as a miss. It gave no value for 4 more, which may be the harder ones. For impurities of all sorts it missed our pass mark in Ge, since it lacked over a fifth of the levels and it often mistook the change from one guest to another: 30 levels were 23% of the gap off on average, and mostly too high. The tests of the method as it's run here weren't blind: the calculation, and our rules for which values count, were refined after results on those cases had been seen, though nothing was fitted to them."}, "values": {"host_band_gap_eV": 0.56, "stable_charges": [1, 0, -1], "transition_levels": [{"charges": "+1/0", "above_valence_band_eV": 0.09, "below_conduction_band_eV": 0.47, "doubt": "One of its states may have a widely spread carrier, so it is less sure"}, {"charges": "0/-1", "above_valence_band_eV": 0.27, "below_conduction_band_eV": 0.29, "doubt": "Its hole may be widely spread, which in so small a cell makes it too deep"}]}}}, "agreement": "The functionals r²SCAN+rVV10, HSE06 and DD-RSH-CAM agree that this defect can turn negative (an acceptor level), but not on whether it can also turn positive (a donor level): in r²SCAN+rVV10 and HSE06 it is stable at a charge of 0 and −1; in DD-RSH-CAM at +1, 0 and −1. A level counts here however deep it is, and needn't dope the crystal. The one level that can be compared is (0/−1): r²SCAN+rVV10, HSE06 and DD-RSH-CAM put it 41%, 33% and 48% of the way up their gaps, and differ by 15% of the gap. In r²SCAN+rVV10 and HSE06 it is taken as shallow, with a hydrogen-like model's depth. These results aren't independent: the hybrids start from r²SCAN+rVV10's structures and spins, or from each other's, and try no other charge, and r²SCAN+rVV10 takes HSE06's band edges.", "formation_energy_from_the_elements_in_mid_gap": {"about": "The guest comes from its element at 0 K, and any atom that it replaces returns to its own, so no compound limits their chemical potentials. The Fermi level is in the middle of HSE06's gap, and each method has its own lowest charge there. The elements have r²SCAN's structures and magnetic orders in each method, but for weak moments and moves worth under 0.05 eV, and any change that r²SCAN found in a larger supercell is added in each. Unless it's noted otherwise, the r²SCAN and rev-vdW-DF2 values are VASP's, shifted by our DFT code's difference from it on single points in r²SCAN. The HSE06 value comes from the same code and supercells as its levels, with no dispersion forces. The rev-vdW-DF2 value comes from single points in VASP on r²SCAN's structures and spins, at each charge within 0.5 eV of the lowest in r²SCAN. HSE06's and rev-vdW-DF2's formation energies haven't been checked against measurements.", "r²SCAN+rVV10": {"program": "VASP, shifted towards our DFT code", "charge": -1, "energy_eV": 0.52}, "HSE06": {"program": "our DFT code", "charge": -1, "energy_eV": 0.31, "by_charge_with_fermi_level_at_valence_band_top_eV": {"−1": 0.47}}, "rev-vdW-DF2": {"program": "VASP, shifted towards our DFT code", "charge": -1, "energy_eV": 0.36}, "agreement": {"on_the_sign": "they agree", "spread_eV": 0.21, "spread_as_percent_of_the_mean_size": 53}}, "explaining_quantities": {"about": "These are for the first supercell, and the charges that came out stable, except those whose energy is only an estimate. Each functional relaxes from the last one's structure, and stops once it's predicted to gain under 8 meV more (16 in r²SCAN, after its first step), so distances may be a few hundredths of an Å off its own minimum, or still the last one's. One k-point can split bonds that should be equal, by as much as 6% for a soft centre in a narrow gap, and so a splitting of that size doesn't show a real distortion. A guest's move off its site may be false too. Orbitals are Kohn–Sham ones at the supercell's one k-point, which misses the band edges, and count from that functional's own valence-band top with no correction for the cell's charge, so they aren't transition levels. The nearest atoms needn't all be bonded.", "host_band_edges_on_r²SCAN+rVV10's_structure_with_the_mean_potentials_aligned": {"r²SCAN+rVV10": {"valence_band_top_eV": 0.0, "conduction_band_bottom_eV": 0.03}, "HSE06": {"valence_band_top_eV": -0.16, "conduction_band_bottom_eV": 0.11}}, "host_static_permittivity_in_r²SCAN_principal_values": [12.6, 22.2, 22.2], "r²SCAN+rVV10": {"moments_and_shares": "within VASP's atomic spheres", "nearest_atoms_of_the_replaced_atom_Å": {"O": [2.22, 2.22, 2.22, 2.22]}, "by_charge": {"-1": {"no_atom_moved_in_this_functional": true, "nearest_atoms_Å": {"O": [2.2, 2.2, 2.22, 2.22]}, "guest_off_its_site_Å": 0.02, "largest_move_of_a_host_atom_Å": 0.05, "the_cell's_moment_μB": 0, "highest_filled_orbital": {"eV": -0.1, "percent_on_the_guest": 8}, "lowest_empty_orbital": {"eV": 1.16, "percent_on_the_guest": 2}}}}, "HSE06": {"moments_and_shares": "Hirshfeld's and Voronoi's, in our DFT code", "nearest_atoms_of_the_replaced_atom_Å": {"O": [2.21, 2.21, 2.21, 2.21]}, "by_charge": {"-1": {"nearest_atoms_Å": {"O": [2.21, 2.21, 2.23, 2.23]}, "guest_off_its_site_Å": 0.02, "largest_move_of_a_host_atom_Å": 0.05, "the_cell's_moment_μB": 0, "highest_filled_orbital": {"eV": -0.17, "percent_on_the_guest": 8}, "lowest_empty_orbital": {"eV": 1.54, "percent_on_the_guest": 2}}}}, "DD-RSH-CAM": {"moments_and_shares": "Hirshfeld's and Voronoi's, in our DFT code", "nearest_atoms_of_the_replaced_atom_Å": {"O": [2.2, 2.2, 2.2, 2.2]}, "by_charge": {"+1": {"nearest_atoms_Å": {"O": [1.9, 1.91, 1.91, 1.91]}, "guest_off_its_site_Å": 0.63, "largest_move_of_a_host_atom_Å": 0.08, "the_cell's_moment_μB": 0, "highest_filled_orbital": {"eV": -0.47, "percent_on_the_guest": 3}, "lowest_empty_orbital": {"eV": 1.06, "percent_on_the_guest": 28}}, "0": {"nearest_atoms_Å": {"O": [2.02, 2.02, 2.02, 2.02]}, "guest_off_its_site_Å": 0.29, "largest_move_of_a_host_atom_Å": 0.06, "the_cell's_moment_μB": 1, "moment_on_the_guest_μB": 0.39, "highest_filled_orbital": {"eV": -0.14, "percent_on_the_guest": 14}, "lowest_empty_orbital": {"eV": 1.03, "percent_on_the_guest": 29}}, "-1": {"nearest_atoms_Å": {"O": [2.2, 2.2, 2.22, 2.22]}, "guest_off_its_site_Å": 0.01, "largest_move_of_a_host_atom_Å": 0.05, "the_cell's_moment_μB": 0, "highest_filled_orbital": {"eV": -0.14, "percent_on_the_guest": 10}, "lowest_empty_orbital": {"eV": 1.79, "percent_on_the_guest": 2}}}}}, "structure": {"host": {"relaxed_in": "r²SCAN+rVV10", "relaxed_by": "our DFT code", "origin_choice": 2, "cell": {"a": 3.795, "c": 4.767}, "sites": [["Sn", "2c", 0.25, 0.25, 0.2403], ["O", "2a", 0.75, 0.25, 0]], "starting_structure": "a measured one from the Crystallography Open Database"}, "defect_in_r²SCAN+rVV10": {"supercell_vectors_Å": [[7.589, -3.795, 4.767], [3.795, 7.589, -4.767], [-3.795, 7.589, 4.767]], "the_16_nearest_atoms_from_the_guest_by_charge_Å": {"-1": [["O", 1.88, -0.01, -1.14], ["O", -0.02, 1.89, -1.13], ["O", -1.91, -0.01, -1.13], ["O", -0.01, -1.92, -1.12], ["Sn", 1.85, 1.86, -2.27], ["Sn", 1.85, -1.89, -2.27], ["Sn", -1.89, 1.85, -2.27], ["Sn", -1.88, -1.89, -2.26], ["Sn", 1.87, 1.87, 2.43], ["Sn", -1.9, 1.88, 2.44], ["Sn", 1.88, -1.9, 2.44], ["Sn", -1.9, -1.91, 2.45], ["Sn", 3.74, -0.01, 0.01], ["Sn", 0.0, 3.76, 0.01], ["Sn", -3.77, 0.0, 0.01], ["Sn", 0.0, -3.78, 0.02]]}}}, "notes": {"on all the methods": ["Charges from +1 to −1 were calculated, in a supercell of 48 atoms whose images lie 9.7 Å apart. There, at one mean-value k-point, away from Γ, VASP relaxed 20 defect structures with PBEsol, and then, with r²SCAN+rVV10, the best at each charge that the defect held. A relaxation stops, often at its first step in the second functional, once it is predicted to gain under 4 meV more in the first or 8 meV in the second (16 after its first step), and that gain is counted. One that runs out of steps may have up to 50 meV left. The size correction (after Kumagai and Oba) uses a static permittivity of 13 to 22 by axis. That permittivity may not be converged. Of the structures in PBEsol, 12 began from random distortions, at charges of +1, 0 and −1. Where PBEsol left other forms near the best there, the lowest few were relaxed in r²SCAN+rVV10 too. That stage found no clearly lower state that is counted.", "Only the nearest neighbours are listed, so longer bonds may be left out.", "Every value leaves out spin–orbit coupling.", "The host was relaxed with its symmetry kept. On a coarser k-mesh that both codes took, VASP's gap with the supercell's PAW files differs from our DFT code's in HSE06 by +0.017 eV (+6.2%), and in DD-RSH-CAM by +0.030 eV (+8.4%).", "DD-RSH-CAM's share of exact exchange comes from the electronic permittivity in r²SCAN, and wasn't made self-consistent. Fitted to the screening in the random-phase approximation on r²SCAN's bands, its inverse range is 1.30 Å⁻¹.", "The search can still miss a lower structure. In 91 settled defects of a random sample, twelve further random starting structures at each charge that they held lowered the least energy at some Fermi level by over 0.1 eV in 11, in r²SCAN's first supercell. The median of those falls was 0.4 eV (17% of the gap), and the largest 1.9 eV. Counting unstable charges too, 27 of 424 states fell by over 0.1 eV. This record's values include no such further random structures.", "To scale any error here, 0.1 eV is 37% of this crystal's gap in HSE06. The tests and other runs of ours that the methods' notes cite mostly used earlier builds of the programs."], "on r²SCAN+rVV10": ["Aligned by the mean electrostatic potential, HSE06's valence-band top lies 0.16 eV below r²SCAN+rVV10's, and its conduction-band bottom 0.08 eV above r²SCAN+rVV10's, whose gap is 0.03 eV with the supercell's settings. Since its bands meet or nearly do, r²SCAN+rVV10's edges needn't be the same states as HSE06's, so whatever rests on them is rough. Unless it is said below, a deep level stays put while those edges move, so its depth changes by that edge's shift.", "With r²SCAN+rVV10, VASP also relaxed the states that are stable or nearly so in a larger supercell, of 100 atoms whose images lie 12.3 Å apart, and corrected them likewise. That changed their energies by +0.17 eV at +1, +0.07 eV at 0 and −0.01 eV at −1. In that cell they and the perfect crystal were last relaxed with four k-points in place of one, which by itself changed their energies by up to 0.01 eV, except that a state with a trapped or a widely spread carrier kept one, and takes that change from a state without it. The results include those changes, while the structures are the first cell's. Any other charge takes the change of the nearest one that was repeated. Counting from the valence-band top, the first cell alone gave (0/−1) shallow, about 0.11 eV from the valence-band top by a hydrogen-like model.", "The level (0/−1) is shallow: no deeper state of its hole was found by a search that began in PBEsol, and a hydrogen-like model with a calculated band mass of 2.6 free-electron masses binds it by roughly 0.11 eV.", "At a charge of −1, it has 4 O at 2.21 Å, where Sn had 4 O at 2.22 Å.", "These energies put the crystal 40 meV per atom above its competing phases of other formulas, so it is taken as level with them, which narrows the chemical potentials' range or fixes them.", "With the Fermi level at the valence-band top, the formation energy is 1.91 eV at a charge of +1. By these runs that charge is never stable, and in a larger cell the defect may not keep it.", "O₂ is taken as no richer than at 1000 K and 1 bar, and all else is at 0 K.", "The chemical potentials rest on energies at 0 K in r²SCAN+rVV10, by our DFT code, of the elements, the host and any competing phases, each relaxed within its symmetry and searched for lower magnetic states in small cells. Those phases were picked from lists of known and predicted crystals by earlier calculations and learned potentials' estimates, so one may have been missed. Unmeasured cells that seem to be only the host with a little of the guest weren't counted."], "on HSE06": ["Our DFT code then relaxed the perfect cell and three of the defect's structures in HSE06, on the same lattice but without dispersion forces. The perfect cell's atoms moved by up to 0.01 Å, which gained 0.05 eV, and the defect's structures were given the same moves beforehand. The valence-band top and the gap of 0.33 eV are HSE06's by our DFT code for the crystal's own cell, whose atoms were relaxed likewise, but on a k-mesh and with its symmetry kept. That widened the gap by 0.06 eV.", "At each structure's end our DFT code searched for a lower electronic state, with the net spin free. The atoms were held in that search, so it can miss a state that is lower only once they have moved. For the states that count it found none more than 0.03 eV lower.", "With r²SCAN+rVV10, VASP also relaxed the states that are stable or nearly so in a larger supercell, of 100 atoms whose images lie 12.3 Å apart, and corrected them likewise. That changed their energies by +0.17 eV at +1, +0.07 eV at 0 and −0.01 eV at −1. In that cell they and the perfect crystal were last relaxed with four k-points in place of one, which by itself changed their energies by up to 0.01 eV, except that a state with a trapped or a widely spread carrier kept one, and takes that change from a state without it. HSE06 wasn't run in that cell, and its energies at those charges are given the same changes. Any other charge takes the change of the nearest one that was repeated.", "As the Fermi level rises through the gap, the defect's charge goes from 0 to −1. (0/−1) is shallow: no deeper state of its hole was found, and a hydrogen-like model with a calculated band mass of 2.6 free-electron masses binds it by roughly 0.11 eV. No positive state was found to be stable in the gap (though +1 misses by only 0.10 eV).", "Counting from the valence-band top, the study from r²SCAN+rVV10's energies, in HSE06's gap of 0.27 eV on r²SCAN's structure, has (0/−1) shallow, about 0.11 eV from the valence-band top by a hydrogen-like model.", "At a charge of −1, it has 4 O at 2.22 Å, where Sn had 4 O at 2.21 Å.", "At a charge of +1 it can rearrange, but the best such structure that was found misses being stable by 0.10 eV where it comes nearest: it has 4 O at 1.92 Å, where Sn had 4 O at 2.21 Å, and lies 0.6 Å off the site.", "The defect's own relaxation in HSE06 gained 0.11 eV at +1, 0.03 eV at 0 and 0.01 eV at −1.", "A shallow level's depth isn't the hybrid's own, since the model takes the mass and permittivity that the study in r²SCAN used."], "on DD-RSH-CAM": ["Our DFT code then relaxed the perfect cell and three of the defect's structures in DD-RSH-CAM, on the same lattice but without dispersion forces. The perfect cell's atoms moved by up to 0.03 Å, which gained 0.26 eV, and the defect's structures were given the same moves beforehand. The valence-band top and the gap of 0.56 eV are DD-RSH-CAM's by our DFT code for the crystal's own cell, whose atoms were relaxed likewise, but on a k-mesh and with its symmetry kept. That widened the gap by 0.20 eV. DD-RSH-CAM's share of exact exchange falls from 100% at short range to 13% at long range, which is the inverse of the crystal's electronic permittivity, and is half way between at 0.4 Å.", "A carrier that is widely spread in r²SCAN isn't shown to be localised in the hybrid. In so small a cell such a hole's exchange with itself and the size correction tend to make its level too deep, and it may really be shallow.", "The study in r²SCAN doesn't give +1 as a stable charge. In the hybrid, our test of the orbitals doesn't show the last carriers there to be the band's own. They may still lie largely on the host's atoms, so that charge is less sure.", "At each structure's end our DFT code searched for a lower electronic state, with the net spin free. The atoms were held in that search, so it can miss a state that is lower only once they have moved. For the states that count it found none more than 0.03 eV lower.", "With r²SCAN+rVV10, VASP also relaxed the states that are stable or nearly so in a larger supercell, of 100 atoms whose images lie 12.3 Å apart, and corrected them likewise. That changed their energies by +0.17 eV at +1, +0.07 eV at 0 and −0.01 eV at −1. In that cell they and the perfect crystal were last relaxed with four k-points in place of one, which by itself changed their energies by up to 0.01 eV, except that a state with a trapped or a widely spread carrier kept one, and takes that change from a state without it. DD-RSH-CAM wasn't run in that cell, and its energies at those charges are given the same changes. Any other charge takes the change of the nearest one that was repeated.", "As the Fermi level rises through the gap, the defect's charge goes from +1 to 0, then −1. (+1/0) lies 0.09 eV above the valence-band top and 0.47 eV below the conduction-band bottom. (0/−1) lies 0.27 eV above the valence-band top and 0.29 eV below the conduction-band bottom.", "Counting from the valence-band top, the study from r²SCAN+rVV10's energies, in HSE06's gap of 0.3 eV, has (0/−1) shallow, about 0.11 eV from the valence-band top by a hydrogen-like model.", "At a charge of −1, it has 4 O at 2.21 Å, where Sn had 4 O at 2.20 Å. At a charge of 0, with one unpaired electron and 38% of the atoms' spin on one Ga, it has 4 O at 2.02 Å, where Sn had 4 O at 2.20 Å, and lies 0.3 Å off the site. At a charge of +1, it has 4 O at 1.91 Å, where Sn had 4 O at 2.20 Å, and lies 0.6 Å off the site.", "The defect's own relaxation in DD-RSH-CAM gained 0.13 eV at +1, 0.04 eV at 0 and 0.01 eV at −1.", "The following capture's numbers are only for information, and aren't settled, since a carrier has a wide orbital, which so small a cell confines. At a charge of 0 the defect can capture an electron from the conduction-band bottom, which frees 0.29 eV. The atoms then move, by 2.8 amu^½ Å in mass-weighted distance, and give 0.62 eV to phonons, which is more than that, so it gives off no light. Of that relaxation, 0.16 eV is the correction for the cell's size, mostly for the ions' polarisation beyond it. The motion and its forces are only those within the cell. By the forces that set off that motion, the phonons' mean energy is 37 meV, and so the Huang–Rhys factor is 17. The two states' parabolas cross 0.04 eV up, which is the classical barrier to capture without light. Any error in DD-RSH-CAM's gap passes into these energies.", "The charge 0 is stable by only 0.09 eV, which is within this method's error, so it may not be stable at all. The level (+1/0) lies so near the valence-band top that the charge +1 may not be stable. In our tests on oxides of Zn, Cd or main-group metals, DD-RSH-CAM's gap was usually wider than the measured one, in nine of them by 0.7 eV on average. So this gap may be too wide, and levels may lie nearer one edge or both than is given."]}, "run_times": ["HSE06 single point, with a search for lower states, in our DFT code (48 atoms): 15 s on one H200.", "HSE06 relaxation, with a search for lower states, in our DFT code (48 atoms): 11 s on one H100.", "HSE06 band edges of the host in our DFT code (4 atoms): 5 s on 16 vCPUs (AMD EPYC).", "HSE06 relaxation of the host's own cell in our DFT code (4 atoms): 30 s on 8 vCPUs (Intel Xeon).", "HSE06 band edges of the host in our DFT code (4 atoms): 15 s on 8 vCPUs (AMD EPYC).", "HSE06 relaxation, with a search for lower states, in our DFT code, 3 runs (48 atoms): 295 to 371 s each on 8 vCPUs (AMD EPYC).", "DD-RSH-CAM single point, with a search for lower states, in our DFT code (48 atoms): 27 s on one H200.", "DD-RSH-CAM relaxation, with a search for lower states, in our DFT code (48 atoms): 12 s on one H200.", "DD-RSH-CAM band edges of the host in our DFT code (4 atoms): 12 s on 16 vCPUs (AMD EPYC).", "DD-RSH-CAM relaxation of the host's own cell in our DFT code (4 atoms): 20 s on 8 vCPUs (AMD EPYC).", "DD-RSH-CAM band edges of the host in our DFT code (4 atoms): 45 s on 8 vCPUs (Intel Xeon).", "DD-RSH-CAM relaxation, with a search for lower states, in our DFT code, 3 runs (48 atoms): 354 to 1,860 s each on 8 vCPUs (AMD EPYC, Intel Xeon).", "DD-RSH-CAM single point, with a search for lower states, in our DFT code (48 atoms): 311 s on 8 vCPUs (Intel Xeon).", "HSE06 single point of a reference in our DFT code, 2 runs (2 to 4 atoms): 22 to 37 s each on 8 vCPUs (AMD EPYC).", "r²SCAN+rVV10 single point, with a search for lower states, in our DFT code, 2 runs (48 atoms): 29 to 40 s each on 8 vCPUs (AMD EPYC, Intel Xeon).", "r²SCAN+rVV10 single point of a reference in our DFT code, 2 runs (2 to 4 atoms): 4 s each on 8 vCPUs (AMD EPYC, Intel Xeon)."]}